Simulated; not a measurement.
{"formula": "LaScO2S", "space_group": "P4mm", "property": "elastic stiffness", "method": {"name": "r²SCAN, from the stresses under strains of about 1% with the atoms relaxed, at 0 K", "program": "dft", "known_error": "In our tests of r²SCAN on semiconductors and insulators without moments, the bulk modulus was typically 6% from the measured one (167 crystals), and the shear modulus 4%, mostly too high (57)."}, "notes": ["The constants are the independent ones, in Voigt's notation, with x along a and y in the plane of a and b.", "The first three moduli are a polycrystal's, as Hill's means of Reuss's and Voigt's bounds, and they give the sound speeds and the Debye temperature. The hydrostatic bulk modulus is a single crystal's, in the limit of zero pressure. The minimum conductivity is Cahill's estimate of what vibrations alone would carry in the same solid fully disordered, at high temperature, and isn't the crystal's.", "An elastically stable crystal can still have unstable vibrations.", "The remaining notes are on the crystal's structure and ground state.", "The gap in r²SCAN is typically 20 to 30% too narrow, by our tests."], "structure": {"cell": {"a": 3.963, "c": 5.85}, "sites": [["La", "1a", 0, 0, 0], ["Sc", "1b", 0.5, 0.5, 0.35], ["O", "2c", 0.5, 0, 0.2405], ["S", "1b", 0.5, 0.5, 0.7776]], "relaxed_in": "r²SCAN", "starting_structure": "a calculated one from the Alexandria database"}, "values": {"bulk_modulus_GPa": 99.1, "shear_modulus_GPa": 40.0, "young_modulus_GPa": 106, "poisson_ratio": 0.32, "elastically_stable": true, "elastic_constants_GPa": {"C11": 193, "C12": 69.9, "C13": 70.1, "C33": 114, "C44": 23.3, "C66": 83.0}, "density_g_per_cm3": 4.48, "hydrostatic_bulk_modulus_GPa": 95.8, "bulk_modulus_bounds_GPa": [95.8, 102], "shear_modulus_bounds_GPa": [34.7, 45.3], "universal_anisotropy_index": 1.6, "bulk_over_shear_modulus": 2.48, "young_moduli_along_x_y_z_GPa": [146, 146, 77.2], "linear_compressibilities_along_x_y_z_per_TPa": [2.19, 2.19, 6.06], "longitudinal_sound_speed_km_per_s": 5.83, "transverse_sound_speed_km_per_s": 2.99, "mean_sound_speed_km_per_s": 3.35, "debye_temperature_K": 378, "minimum_lattice_thermal_conductivity_W_per_m_K": 0.94}, "ground_state": {"method": "r²SCAN", "program": "dft", "energy_above_hull_meV_per_atom": 29, "magnetic_order": "none"}, "run_times": {"this_property": ["r²SCAN relaxation in a fixed cell for the elastic constants, 5 runs (5 atoms, 192 k-points): from 7 s (1 step) to 23 s (5 steps) on 4 vCPUs (AMD EPYC), summing to 83 s."]}}